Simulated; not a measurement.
{"formula": "V6MoAl", "space_group": "Pm-3", "property": "plasma frequency and Fermi velocity", "method": {"name": "r²SCAN", "program": "The DFT code and BoltzTraP2 26.3.1", "known_error": "In our tests on 28 metals, its plasma frequencies missed the measured ones by 13% in the median and were mostly too high, most of all in the magnets Fe and FeSn, at 1.7 and 2.6 times the measured."}, "notes": ["BoltzTraP2 interpolated the bands from 680 irreducible k-points. The sums over the Fermi surface are at 300 K, without spin–orbit coupling. The plasma frequency is Drude's, unscreened. All electrons are taken to have one mean free path λ, which isn't calculated. Correlations that make electrons heavier are left out."], "caution": "The crystal's structure or ground state is in some doubt; see the notes after the results.", "values": {"plasma_frequency_eV": 2.78, "rms_fermi_velocity_1e5_m_per_s": 2.05, "resistivity_times_mean_free_path_1e-16_ohm_m2": 14.0}, "structure": {"cell": {"a": 4.796}, "sites": [["V", "6f", 0.2476, 0, 0.5], ["Mo", "1a", 0, 0, 0], ["Al", "1b", 0.5, 0.5, 0.5]], "relaxed_in": "r²SCAN", "starting_structure": "a guess, made by putting other elements into a known structure and scaling its cell"}, "ground_state": {"method": "r²SCAN", "program": "dft", "energy_above_hull_meV_per_atom": 87, "magnetic_order": "none"}, "notes_on_the_results": {"notes": ["On their own k-mesh, these sums have 0.97 states per eV and atom at the Fermi level.", "The remaining notes are on the crystal's structure and ground state.", "Another structure of this formula, one from OQMD in space group Amm2, lies 39 meV per atom below the crystal."]}, "run_times": {"this_property": ["r²SCAN single point with band energies, 2 runs (8 atoms, 432 k-points): 12 s (bands at 48 k-points) and 18 s (bands at 121 k-points) on 4 vCPUs (Intel Xeon).", "r²SCAN single point with band energies, 5 runs (8 atoms, 432 k-points): from 7 s (bands at 320 k-points) to 14 s (bands at 292 k-points) on 16 vCPUs, summing to 49 s.", "BoltzTraP2, band interpolation and Boltzmann transport, 4 runs (8 atoms): from 5 s (9 bands, 48 irreducible k-points) to 11 s (9 bands, 680 irreducible k-points) on 4 vCPUs (AMD EPYC), summing to 27 s.", "Together these used 17 vCPU-minutes."]}}